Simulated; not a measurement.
{"formula": "BaO", "space_group": "Fm-3m", "property": "the gap and the moments in a hybrid functional", "method": {"name": "a hybrid functional, starting from the crystal as relaxed in r²SCAN", "program": "dft", "settings": {"hybrid": "B3LYP"}, "run_in": "B3LYP", "as_run": ["The DFT code calculated the crystal as relaxed in r²SCAN, with no atom moved, in B3LYP, which has 20% exact exchange at every range, with parameters fitted to molecules."], "in_general": "Bands and any moments are made self-consistent in the hybrid from the ground state's magnetic order, with atoms held and without spin–orbit coupling. The less a crystal screens, the more exact exchange it needs. In our tests against 125 nonmagnetic solids' measured gaps, HSE06 was mostly nearer where PBE0 gave under 5 eV, which averaged 0.5 too wide. PBE0 was nearer above. Beyond 6.5 eV both fell short. The DFT code gives the levels and the moments, and our own scripts find the band edges among them."}, "notes": ["The DFT code calculated the crystal as relaxed in r²SCAN, with no atom moved, in B3LYP, which has 20% exact exchange at every range, with parameters fitted to molecules."], "values": {"band_gap_by_B3LYP_in_eV": 3.78}, "structure": {"cell": {"a": 5.544}, "sites": [["Ba", "4a", 0, 0, 0], ["O", "4b", 0.5, 0.5, 0.5]], "relaxed_in": "r²SCAN", "starting_structure": "a measured one from the Crystallography Open Database"}, "notes_on_the_results": {"notes": ["Band gap (B3LYP): 3.78 eV, direct, at X. r²SCAN's own gap is 2.38 eV, and direct."]}, "run_times": {"this_calculation": ["B3LYP single point with band energies (2 atoms, 6×6×6 k-mesh, bands at 1 k-point): 5 s on 16 vCPUs (Intel Xeon)."]}}